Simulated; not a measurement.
{"formula": "CsYP4O12", "space_group": "P2_1/c", "property": "effective masses", "method": {"name": "r²SCAN without spin–orbit coupling or phonons, as the bare bands' conductivity masses, averaged over each edge's carriers at 300 K", "program": "The DFT code and BoltzTraP2 26.3.1", "known_error": "We have no test on bands as narrow as its holes', whose masses depend strongly on the functional, and whose real carriers often hop as small polarons, while in our tests the electrons' masses of 12 semiconductors were 8% off HSE06's."}, "notes": ["A carrier's mass is the harmonic mean over directions.", "The distance to the next band is the least at one k-point, among the states within 0.1 eV of the edge.", "A density-of-states mass gives the effective density of states at 300 K, and can lie under the conductivity mass where a band isn't parabolic.", "Values are capped at 50 mₑ. A heavier mass is only rough, and the interpolation's noise can make it far too light.", "Coordinates of k are in the reciprocal axes of the conventional cell.", "The remaining notes are on the crystal's structure and ground state.", "The gap in r²SCAN is typically 20 to 30% too narrow, by our tests."], "values": {"electron_mass_mₑ": 0.58, "electron_masses_by_direction_mₑ": {"at 4° from c": 0.56, "along b": 0.58, "at 4° from the normal to the bc plane": 0.59}, "electron_density_of_states_mass_mₑ": 0.56, "effective_density_of_conduction_states_at_300_K_per_cm3": 1e+19, "conduction_bottom_at": "Γ", "distance_to_the_next_conduction_band_eV": 0.33, "hole_mass_mₑ": 31, "hole_masses_by_direction_mₑ": {"along a": 16, "along b": "over 50", "normal to the ab plane": "over 50"}, "hole_density_of_states_mass_mₑ": 15, "effective_density_of_valence_states_at_300_K_per_cm3": 1.5e+21, "valence_top_at": "near k = (0.19, 0, 0.22)", "distance_to_the_next_valence_band_eV": 0.0}, "structure": {"cell": {"a": 10.281, "b": 8.885, "c": 12.868, "beta": 123.54}, "sites": [["Cs", "4e", 0.2196, 0.064, 0.0407], ["Y", "4e", 0.3163, 0.7267, 0.819], ["P", "4e", 0.0307, 0.0271, 0.2869], ["P", "4e", 0.1995, 0.6096, 0.0271], ["P", "4e", 0.329, 0.1732, 0.3697], ["P", "4e", 0.3895, 0.0913, 0.743], ["O", "4e", 0.0414, 0.5455, 0.9063], ["O", "4e", 0.0788, 0.5841, 0.7273], ["O", "4e", 0.1263, 0.5959, 0.2935], ["O", "4e", 0.1601, 0.1583, 0.3494], ["O", "4e", 0.1627, 0.7118, 0.0993], ["O", "4e", 0.2696, 0.0473, 0.6], ["O", "4e", 0.2818, 0.2073, 0.7597], ["O", "4e", 0.2974, 0.6693, 0.9843], ["O", "4e", 0.3735, 0.0299, 0.3377], ["O", "4e", 0.4235, 0.5424, 0.3237], ["O", "4e", 0.4326, 0.2449, 0.4934], ["O", "4e", 0.4782, 0.6765, 0.7444]], "relaxed_in": "r²SCAN", "starting_structure": "a calculated one from the Materials Project"}, "ground_state": {"method": "r²SCAN", "program": "dft", "energy_above_hull_meV_per_atom": 0, "magnetic_order": "none"}, "notes_on_the_results": {"notes": ["Holes, whose edge lies at a point near k = (0.19, 0, 0.22): 16.1 mₑ along a, 50.0 along b and 62 normal to the ab plane, with a harmonic mean of 30.5. Their density-of-states mass, with all bands and valleys, is 15.3 mₑ. At the edge's own wavevector, the next band lies 0.05 eV lower. Among the states within 0.1 eV of the edge, that vertical distance falls to zero."]}, "run_times": {"this_property": ["r²SCAN single point with band energies, 6 runs (72 atoms, 18 k-points): from 15 s (bands at 1 k-point) to 2.9 min (bands at 320 k-points) on 16 vCPUs (AMD EPYC), summing to 9.2 min.", "BoltzTraP2, band interpolation and Boltzmann transport (72 atoms, 20 bands, 223 irreducible k-points): 6 s on 4 vCPUs (AMD EPYC).", "Together these used 2.5 vCPU-hours."]}}